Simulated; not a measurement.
{"formula": "Pb2YSbO6", "space_group": "C2/m", "property": "large polarons", "method": {"name": "r²SCAN, by Fröhlich's model and Feynman's solution of it, from the band masses, the Born charges and the vibrations at Γ", "program": "dft", "known_error": "In our tests on six simple semiconductors and halides, the electrons' coupling lay within 20% of the value that follows from measurements in five (listed by Devreese, arXiv:cond-mat/0004497) and was half of it in CuCl (whose measured phonon we took from memory), and holes, edges of d or f bands and compounds of Pb, Bi or Po weren't tested."}, "notes": ["The values leave out spin–orbit coupling.", "The remaining notes are on the crystal's structure and ground state.", "A real form can lie above another if it is made at high pressure or temperature. DFT can also misrank two forms, as r²SCAN puts rutile above anatase, and hcp Co above bcc.", "The gap in r²SCAN is typically 20 to 30% too narrow, by our tests.", "With spin–orbit coupling a gap in r²SCAN is usually too narrow, so it needn't be nearer the real one than the gap without."], "caution": "Some of these results are doubtful; see the notes after them.", "values": {"electron_frohlich_coupling": null, "electron_polaron_binding_meV": null, "electron_polaron_mass_m_e": null, "hole_frohlich_coupling": null, "hole_polaron_binding_meV": null, "hole_polaron_mass_m_e": null, "mean_longitudinal_polar_phonon_meV": null}, "structure": {"cell": {"a": 10.034, "b": 5.853, "c": 5.955, "beta": 124.88}, "sites": [["Pb", "4i", 0.2452, 0, 0.7221], ["Y", "2a", 0, 0, 0], ["Sb", "2d", 0, 0.5, 0.5], ["O", "4i", 0.267, 0, 0.1945], ["O", "8j", 0.0478, 0.2604, 0.3161]], "relaxed_in": "r²SCAN", "starting_structure": "a calculated one from the Materials Project"}, "ground_state": {"method": "r²SCAN", "program": "dft", "energy_above_hull_meV_per_atom": 21, "magnetic_order": "none"}, "notes_on_the_results": {"notes": ["A vibration at Γ is imaginary, at 40i cm⁻¹, so the crystal would distort. That vibration's kinetic energy is 41% O, 38% Pb and 16% Sb. The model can't be solved with that vibration. ε∞, which doesn't depend on the vibrations, is 5.29.", "The remaining notes are on the crystal's structure and ground state.", "Another structure of this formula, a measured one (COD 4338415) in space group C2/c, lies 9 meV per atom below the crystal."]}, "run_times": {"this_property": ["r²SCAN DFPT Γ-point phonons, permittivity and Born charges with their ground state (10 atoms, 5×5×5 k-mesh, further k-points of its own for the field's response): 38 s on 16 vCPUs (Intel Xeon).", "r²SCAN single point with band energies, 4 runs (10 atoms, 4×4×4 k-mesh): from 7 s (bands at 2 k-points) to 17 s (bands at 105 k-points) on 4 vCPUs (Intel Xeon), summing to 48 s.", "r²SCAN single point with band energies (10 atoms, 4×4×4 k-mesh, bands at 189 k-points): 6 s on 16 vCPUs (Intel Xeon).", "Together these used 15 vCPU-minutes."]}}